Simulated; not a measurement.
{"formula": "MnIr2Pt", "space_group": "P4/mmm", "property": "magnetic ground state among collinear orders", "method": {"name": "r²SCAN", "program": "dft", "known_error": "On metals of V to Ni other than oxides and halides in our tests, it told rightly whether a magnet has a net moment or is an antiferromagnet in 82 of 96, made strong magnets' net moments 14% too large on average, and gave moments to 13 of 22 that have no magnetic order. Its competing phases and elements may have used any of our builds. Put on one zero, their energies agreed within 0.13 meV per atom in nine of ten, but about one magnetic run in fifty ended in another state."}, "notes": ["The moments are spins alone, and a site's is that within a sphere whose radius is about 0.4 of its atom's shortest bond.", "The values with spin–orbit coupling rest on a further run, with no atom moved and the spins started along c. All the others leave it out.", "Plain r²SCAN's moments in the antiferromagnetic metals that we tested were about right where the measured ones are large, but 1 to 2 μB too high where those are about 2 μB or less. Plain r²SCAN also gives moments, small or large, to many metals that have no magnetic order."], "caution": "Some of these results are doubtful; see the notes after them.", "structure": {"cell": {"a": 3.857, "c": 3.833}, "sites": [["Mn", "1a", 0, 0, 0], ["Ir", "2e", 0, 0.5, 0.5], ["Pt", "1c", 0.5, 0.5, 0]], "relaxed_in": "r²SCAN", "starting_structure": "a calculated one from the Alexandria database"}, "values": {"magnetic_order": "antiferromagnetic", "kind_of_order_is_decided_in_this_method": true, "net_moment_μB_per_formula_unit": 0.0, "site_moments_μB": {"Mn": [3.7, -3.7]}, "with_spin_orbit": {"sizes_of_spin_moments_μB": {"Mn": 3.68}}, "without_it_on_the_same_k_points": {"sizes_of_spin_moments_μB": {"Mn": 3.71}}, "list_of_orders": [{"order": "the ground state's order (spins opposed in none of the Mn–Mn pairs at 3.83 Å and half at 3.85 Å)", "energy_meV_per_magnetic_atom": -65}, {"order": "spins opposed in all of the Mn–Mn pairs at 3.83 Å and half at 3.85 Å", "energy_meV_per_magnetic_atom": -25}, {"order": "parallel spins", "energy_meV_per_magnetic_atom": 0}, {"order": "spins opposed in all of the Mn–Mn pairs at 3.83 Å and none at 3.85 Å", "energy_meV_per_magnetic_atom": 24}]}, "ground_state": {"method": "r²SCAN", "program": "dft", "energy_above_hull_meV_per_atom": 97}, "notes_on_the_results": {"notes": ["By their coarse meshes of k-points, the list's energies can be several meV off.", "Spins are parallel out to 3.83 Å, and opposed in half of the Mn–Mn pairs at 3.86 Å and in half at 5.44 Å. The spins form alternating (100) layers, 3.9 Å apart.", "This is the lowest state found from six collinear starts. The list's distances and energies, per Mn, are from rougher runs with fewer k-points, on the structure relaxed from parallel spins. With the two compared states relaxed and with the full k-points, this state lies 64 meV per Mn below parallel spins. The list leaves out further states, from +95 up."]}}